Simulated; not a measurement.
{"formula": "Fe2Ir9Zn", "space_group": "P4/mmm", "property": "relaxed structure and formation energy", "method": {"name": "r²SCAN", "program": "dft", "known_error": "On magnetic metals in our tests, it missed measured formation enthalpies by 0.08 eV per atom and volumes by 2% on average. Its competing phases and elements may have used any of our builds. Put on one zero, their energies agreed within 0.13 meV per atom in nine of ten, but about one magnetic run in fifty ended in another state."}, "notes": ["A learned potential took the relaxation's first steps, and DFT finished it. No distortion of lower symmetry was looked for, except any that an order of spins or orbitals brings, so the crystal may be unstable against one.", "The values with spin–orbit coupling rest on a further run, with no atom moved and the spins started along c. All the others leave it out.", "The hull is built from a list of measured and predicted phases of these elements, in the same method. Most of those were relaxed by a learned potential and then loosely by DFT, which in a few left the potential's cell as it was.", "In our tests the cohesive energies of 22 transition metals missed by 0.4 eV per atom on average, and a compound carries its elements' errors in proportion.", "The states at the Fermi level are averaged over about 0.1 eV.", "A label such as Ir1 counts that element's sites, in the structure's order.", "The formation energy is relative to ferromagnetic bcc Fe, fcc Ir and hcp Zn.", "Our list of phases has no other structure of this formula, so none was compared.", "r²SCAN puts the magnetic metals Cr, Fe and Co too low in energy beside many of their compounds, so one that has been made can seem unstable, most of all where that element is among its competing phases. In our tests, the formation energies of CoSb, Co₂P, Zr₂Co, HfCo₂, FeGe, FeSi and Cr₃Si lay about 0.1 to 0.2 eV per atom above measured ones, but those of Pt's alloys with Cr or Fe (CrPt₃, FePt, FePt₃ and Fe₃Pt) lay about as far below.", "r²SCAN can give a metal moments that are too large, or that the real one lacks, and can choose the wrong order."], "values": {"formation_energy_eV_per_atom": -0.049, "energy_above_hull_meV_per_atom": 79, "cohesive_energy_eV_per_atom": 6.29, "band_gap_eV": 0.0, "states_at_fermi_level_per_eV_per_atom": 0.81, "unenhanced_sommerfeld_coefficient_mJ_per_K2_per_mol_of_atoms": 1.91, "density_g_per_cm3": 19.01, "volume_Å3_per_atom": 13.88, "magnetic_order": "antiferromagnetic", "kind_of_order_is_decided_in_this_method": true, "net_moment_μB_per_formula_unit": 0.0, "formation_energy_with_spin_orbit_eV_per_atom": -0.054, "band_gap_with_spin_orbit_eV": 0.0, "states_at_fermi_level_with_spin_orbit_per_eV_per_atom": 0.88, "dimensions_of_bonding": 3, "is_polar": false, "nearest_neighbours_Å": {"Fe–Ir": 2.65, "Ir–Ir": 2.68, "Ir–Zn": 2.7}, "neighbours": {"Fe": "12 Ir (4 at 2.65, 4 at 2.70 and 4 at 2.71 Å) [cuboctahedron]", "Ir1": "4 Zn at 2.70 Å and 8 Ir at 2.73 Å [cuboctahedron]", "Ir2": "8 Ir (4 at 2.68 and 4 at 2.70 Å) and 4 Fe at 2.71 Å [cuboctahedron]", "Ir3": "8 Ir at 2.68 Å and 4 Fe at 2.70 Å [cuboctahedron]", "Ir4": "2 Fe at 2.65 Å, 8 Ir (2 at 2.68, 4 at 2.70 and 2 at 2.73 Å) and 2 Zn at 2.73 Å [cuboctahedron]", "Zn": "12 Ir (4 at 2.70 and 8 at 2.73 Å) [cuboctahedron]"}, "shortest_distances_of_other_pairs_Å": {"Fe–Zn": 3.79, "Fe–Fe": 3.81, "Zn–Zn": 3.81}, "lowest_mixture_of_other_formulas": [{"formula": "FeIr7", "space_group": "Fm-3m", "share_of_atoms": 0.667, "formation_energy_eV_per_atom": -0.071, "structure_is_from": "Alexandria"}, {"formula": "FeIr2Zn", "space_group": "Fm-3m", "share_of_atoms": 0.333, "formation_energy_eV_per_atom": -0.242, "structure_is_by_analogy": true}], "energy_above_that_mixture_meV_per_atom": 79}, "structure": {"cell": {"a": 3.815, "c": 11.446}, "sites": [["Fe", "2g", 0, 0, 0.3314], ["Ir", "1c", 0.5, 0.5, 0], ["Ir", "2e", 0, 0.5, 0.5], ["Ir", "2h", 0.5, 0.5, 0.335], ["Ir", "4i", 0, 0.5, 0.1702], ["Zn", "1a", 0, 0, 0]], "relaxed_in": "r²SCAN", "before_relaxation": {"source": "a calculated one from the Alexandria database", "space_group": "P4/mmm", "cell": {"a": 3.84, "c": 11.523}, "sites": [["Fe", "2g", 0, 0, 0.3312], ["Ir", "1c", 0.5, 0.5, 0], ["Ir", "2e", 0, 0.5, 0.5], ["Ir", "2h", 0.5, 0.5, 0.3351], ["Ir", "4i", 0, 0.5, 0.1716], ["Zn", "1a", 0, 0, 0]]}}, "run_times": {"relaxation_and_ground_state": ["The learned potential PET-OMat, first guess at the structure, which DFT may not use (12 atoms): 11 s on 4 vCPUs (Intel Xeon).", "r²SCAN single point, 4 runs (12 atoms): from 15 s (256 k-points, spin-polarised, light settings) to 21 s (256 k-points, light settings) on 4 vCPUs, summing to 71 s.", "r²SCAN single point, 13 runs (spin-polarised): from 13 s (24 atoms, 128 k-points, light settings) to 71 s (24 atoms, 320 k-points) on 16 vCPUs, summing to 4.8 min.", "r²SCAN relaxation, 3 runs (spin-polarised): from 14 s (12 atoms, 256 k-points, 5 steps) to 79 s (24 atoms, 320 k-points, 3 steps) on 16 vCPUs (Intel Xeon), summing to 2.1 min.", "r²SCAN single point with band energies (24 atoms, 320 k-points, bands at 113 k-points, spin-polarised): 2.1 min on 16 vCPUs (Intel Xeon).", "r²SCAN single point with density of states (24 atoms, 60 k-points, 480-point k-mesh for the density of states, spin-polarised): 52 s on 16 vCPUs (Intel Xeon).", "r²SCAN+SOC single point with density of states (24 atoms, 60 k-points, 480-point k-mesh for the density of states): 3.7 min on 16 vCPUs (Intel Xeon).", "Together these used 3.7 vCPU-hours."]}}